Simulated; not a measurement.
{"formula": "TiPdSb", "space_group": "Pnma", "property": "relaxed structure and formation energy", "method": {"name": "r²SCAN", "program": "dft", "known_error": "On compounds other than oxides and halides in our tests, it missed measured formation enthalpies by 0.06 eV per atom and volumes by 1.6% on average. Its competing phases and elements may have used any of our builds. Put on one zero, their energies agreed within 0.13 meV per atom in nine of ten, but about one magnetic run in fifty ended in another state."}, "notes": ["A learned potential took the relaxation's first steps, and DFT finished it. No distortion of lower symmetry was looked for, except any that an order of spins or orbitals brings, so the crystal may be unstable against one.", "The values with spin–orbit coupling rest on a further run, with no atom moved and the spins started along c. All the others leave it out.", "The hull is built from a list of measured and predicted phases of these elements, in the same method. Most of those were relaxed by a learned potential and then loosely by DFT, which in a few left the potential's cell as it was.", "In our tests the cohesive energies of 22 transition metals missed by 0.4 eV per atom on average, and a compound carries its elements' errors in proportion.", "The states at the Fermi level are averaged over about 0.1 eV.", "The formation energy is relative to ω-Ti (lower in r²SCAN than its usual form), fcc Pd (ferromagnetic in r²SCAN, unlike the real metal; the moments lower that metal by about 10 meV per Pd atom) and rhombohedral Sb.", "r²SCAN can give a metal moments that are too large, or that the real one lacks, and can choose the wrong order."], "values": {"formation_energy_eV_per_atom": -0.571, "energy_above_hull_meV_per_atom": 74, "cohesive_energy_eV_per_atom": 4.35, "band_gap_eV": 0.0, "states_at_fermi_level_per_eV_per_atom": 0.39, "unenhanced_sommerfeld_coefficient_mJ_per_K2_per_mol_of_atoms": 0.92, "density_g_per_cm3": 8.32, "volume_Å3_per_atom": 18.37, "magnetic_order": "ferromagnetic", "kind_of_order_is_decided_in_this_method": true, "net_moment_μB_per_formula_unit": 0.99, "formation_energy_with_spin_orbit_eV_per_atom": -0.566, "band_gap_with_spin_orbit_eV": 0.0, "states_at_fermi_level_with_spin_orbit_per_eV_per_atom": 0.39, "dimensions_of_bonding": 3, "is_polar": false, "nearest_neighbours_Å": {"Pd–Sb": 2.62, "Ti–Sb": 2.8}, "neighbours": {"Ti": "5 Sb (1 at 2.80, 2 at 2.83 and 2 at 2.99 Å), 6 Pd at 2.96 to 3.31 Å and 2 Ti at 3.43 Å", "Pd": "4 Sb (1 at 2.62, 2 at 2.67 and 1 at 2.71 Å), 2 Pd at 2.94 Å and 6 Ti at 2.96 to 3.31 Å [distorted cuboctahedron]", "Sb": "4 Pd (1 at 2.62, 2 at 2.67 and 1 at 2.71 Å) and 5 Ti (1 at 2.80, 2 at 2.83 and 2 at 2.99 Å)"}, "shortest_distances_of_other_pairs_Å": {"Sb–Sb": 3.92}, "lowest_mixture_of_other_formulas": [{"formula": "Ti3Pd4Sb4", "space_group": "I-42m", "share_of_atoms": 0.778, "formation_energy_eV_per_atom": -0.656, "structure_is_from": "OQMD"}, {"formula": "Ti10PdSb5", "space_group": "I422", "share_of_atoms": 0.162, "formation_energy_eV_per_atom": -0.586, "structure_is_by_analogy": true}, {"formula": "TiPd2", "space_group": "Immm", "share_of_atoms": 0.061, "formation_energy_eV_per_atom": -0.649, "structure_is_from": "the Materials Project"}], "energy_above_that_mixture_meV_per_atom": 74}, "structure": {"cell": {"a": 6.632, "b": 4.216, "c": 7.883}, "sites": [["Ti", "4c", 0.0351, 0.25, 0.1943], ["Pd", "4c", 0.1377, 0.25, 0.5597], ["Sb", "4c", 0.2357, 0.25, 0.8823]], "relaxed_in": "r²SCAN", "before_relaxation": {"source": "a calculated one from the Alexandria database", "space_group": "Pnma", "cell": {"a": 6.528, "b": 4.267, "c": 7.922}, "sites": [["Ti", "4c", 0.0317, 0.25, 0.2021], ["Pd", "4c", 0.1495, 0.25, 0.5633], ["Sb", "4c", 0.2377, 0.25, 0.8877]]}}, "notes_on_the_results": {"notes": ["Another structure of this formula, one built by analogy with a form of TiNiSb, in space group F-43m, lies 8 meV per atom above the crystal.", "The relaxed crystal is itself among the listed phases, one built by analogy with a form of ZrPdSb."]}, "run_times": {"relaxation_and_ground_state": ["The learned potential PET-MAD, first guess at the structure, which DFT may not use (12 atoms): 15 s on 4 vCPUs (Intel Xeon).", "r²SCAN single point, 6 runs (12 atoms): from 16 s (144 k-points, light settings) to 49 s (144 k-points, spin-polarised, light settings) on 4 vCPUs (Intel Xeon), summing to 3.3 min.", "r²SCAN single point, 14 runs (spin-polarised): from 13 s (12 atoms, 144 k-points, light settings) to 6.0 min (48 atoms, 128 k-points) on 16 vCPUs (Intel Xeon), summing to 15 min.", "r²SCAN relaxation, 4 runs (spin-polarised): from 39 s (12 atoms, 200 k-points, 6 steps) to 6.6 min (48 atoms, 48 k-points, 5 steps) on 16 vCPUs (Intel Xeon), summing to 9.2 min.", "r²SCAN single point with band energies (12 atoms, 512 k-points, bands at 198 k-points, spin-polarised): 33 s on 16 vCPUs (AMD EPYC).", "r²SCAN single point with density of states (12 atoms, 108 k-points, 864-point k-mesh for the density of states, spin-polarised): 57 s on 16 vCPUs (Intel Xeon).", "r²SCAN+SOC single point with density of states (12 atoms, 108 k-points, 864-point k-mesh for the density of states): 1.8 min on 16 vCPUs (Intel Xeon).", "Together these used 7.7 vCPU-hours."]}}